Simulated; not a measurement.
{"series": "Core levels after adsorption of HfCp(NMe2)3 on hydroxylated crystalline oxides", "what_changes": "the oxide", "about": "These values are gathered from the members' own records, and the series may have further members that aren't given here. A pair of members is compared in the methods that have both. The methods disagree on it if two put it in opposite orders, each by more than any stated margin, and it's otherwise too close to tell if one is within that margin. Signs are counted likewise. A percentage is null where the mean size is within the margin. Agreement between methods doesn't show that they're right.", "quantities": [{"quantity": "Hf 4f7/2 binding energy from the clean face's vacuum level, in eV", "methods_and_checks": ["Plane-wave PAW DFT in VASP 6.6.1, as the difference of total energies with and without a core hole, corrected on a surface for the hole's periodic images. Each functional takes the same structure, which r²SCAN+rVV10 in our DFT code relaxed, mostly from a learned potential's proposal. Each element's binding energies are tied to one measured line, so the functionals' agreement on their size shows little, and it's their changes between members that test them. The runs have a frozen core, and on our test molecules r²SCAN's 2p shifts of Al, Si, P and S were on average 6 to 7% larger than all-electron PySCF's, by up to 0.6 eV, and some metals' were off by as large a share or more. A small shift whose initial- and final-state parts nearly cancel can be off by a larger one. A member with unlike atoms of an element gives the sort that its note names. Unless the quantity names an element, that atom can be of another element from one member to the next, as the one that binds comes first. Outside metals each face has its own zero, its vacuum level, so a change of binding energy between faces includes that of their potentials, and spectra wouldn't show it as it stands. Members can differ in their site and coverage, and their own records have the known errors."], "members": [{"member": "α-cristobalite SiO₂(101) with 4.9 single silanols per nm²", "note": "4f7/2 of Hf in HfCp(NMe2)3 (which has no bond to the surface), bonded to 3 N and 5 C; its sort is unchecked against measurements", "r²SCAN": 21.22, "HSE06": 21.14, "PBEsol": 20.93}, {"member": "hydroxylated anatase TiO₂(001), with 4.7 terminal OH per nm²", "note": "4f7/2 of Hf in HfCp(NMe2)3, bonded to 3 N and 5 C; its sort is unchecked against measurements", "r²SCAN": 21.16, "HSE06": 21.13, "PBEsol": 20.82}, {"member": "hydroxylated wurtzite ZnO(0001), with 5.6 bridging OH per nm²", "note": "4f7/2 of Hf in HfCp(NMe2)3, bonded to 3 N and C, and to 2 O of the surface; its own record has a doubt; its sort is unchecked against measurements", "r²SCAN": 18.19, "HSE06": 18.11, "PBEsol": 18.02}, {"member": "hydroxylated monoclinic ZrO₂(-111), with 4.5 bridging OH per nm²", "note": "4f7/2 of Hf in HfCp(NMe2)3, bonded to 3 N and 2 C, and to 2 O of the surface; its own record has a doubt; its sort is unchecked against measurements", "r²SCAN": 20.65, "HSE06": 20.67, "PBEsol": 20.34}, {"member": "hydroxylated monoclinic HfO₂(-111), with 2.3 terminal OH and 2.3 bridging OH per nm²", "note": "4f7/2 of Hf in HfCp(NMe2)3, bonded to 3 N and 5 C; its own record has a doubt; its sort is unchecked against measurements", "r²SCAN": 21.22, "HSE06": 21.19, "PBEsol": 20.9}], "agreement": {"margin": 0.1, "all methods": {"on_each_member's_sign": {"agree": 5, "disagree": 0}, "on_each_pair's_order": {"agree": 7, "disagree": 0, "too_close_to_tell": 3}}, "HSE06 against r²SCAN": {"on_each_member's_sign": {"agree": 5, "disagree": 0}, "on_each_pair's_order": {"agree": 7, "disagree": 0, "too_close_to_tell": 3}, "mean_absolute_difference_as_percent_of_the_mean_size": 0.2, "mean_absolute_difference_in_changes_between_members_as_percent_of_their_mean_size": 3.8}, "PBEsol against r²SCAN": {"on_each_member's_sign": {"agree": 5, "disagree": 0}, "on_each_pair's_order": {"agree": 7, "disagree": 0, "too_close_to_tell": 3}, "mean_difference": -0.286, "mean_absolute_difference_as_percent_of_the_mean_size": 1.4, "mean_absolute_difference_in_changes_between_members_as_percent_of_their_mean_size": 5.6}}}, {"quantity": "shift from free HfCp(NMe2)3's Hf bonded to 3 N and 5 C, in eV", "methods_and_checks": ["Plane-wave PAW DFT in VASP 6.6.1, as the difference of total energies with and without a core hole, corrected on a surface for the hole's periodic images. Each functional takes the same structure, which r²SCAN+rVV10 in our DFT code relaxed, mostly from a learned potential's proposal. Each element's binding energies are tied to one measured line, so the functionals' agreement on their size shows little, and it's their changes between members that test them. The runs have a frozen core, and on our test molecules r²SCAN's 2p shifts of Al, Si, P and S were on average 6 to 7% larger than all-electron PySCF's, by up to 0.6 eV, and some metals' were off by as large a share or more. A small shift whose initial- and final-state parts nearly cancel can be off by a larger one. A member with unlike atoms of an element gives the sort that its note names. Unless the quantity names an element, that atom can be of another element from one member to the next, as the one that binds comes first. Outside metals each face has its own zero, its vacuum level, so a change of binding energy between faces includes that of their potentials, and spectra wouldn't show it as it stands. Members can differ in their site and coverage, and their own records have the known errors."], "members": [{"member": "α-cristobalite SiO₂(101) with 4.9 single silanols per nm²", "note": "4f7/2 of Hf in HfCp(NMe2)3 (which has no bond to the surface), bonded to 3 N and 5 C; counted from free HfCp(NMe2)3's Hf bonded to 3 N and 5 C; its sort is unchecked against measurements", "r²SCAN": 0.77, "HSE06": 0.76, "PBEsol": 0.75}, {"member": "hydroxylated anatase TiO₂(001), with 4.7 terminal OH per nm²", "note": "4f7/2 of Hf in HfCp(NMe2)3, bonded to 3 N and 5 C; counted from free HfCp(NMe2)3's Hf bonded to 3 N and 5 C; its sort is unchecked against measurements", "r²SCAN": 0.71, "HSE06": 0.74, "PBEsol": 0.65}, {"member": "hydroxylated wurtzite ZnO(0001), with 5.6 bridging OH per nm²", "note": "4f7/2 of Hf in HfCp(NMe2)3, bonded to 3 N and C, and to 2 O of the surface; counted from free HfCp(NMe2)3's Hf bonded to 3 N and 5 C; its own record has a doubt; its sort is unchecked against measurements", "r²SCAN": -2.25, "HSE06": -2.28, "PBEsol": -2.15}, {"member": "hydroxylated monoclinic ZrO₂(-111), with 4.5 bridging OH per nm²", "note": "4f7/2 of Hf in HfCp(NMe2)3, bonded to 3 N and 2 C, and to 2 O of the surface; counted from free HfCp(NMe2)3's Hf bonded to 3 N and 5 C; its own record has a doubt; its sort is unchecked against measurements", "r²SCAN": 0.21, "HSE06": 0.29, "PBEsol": 0.17}, {"member": "hydroxylated monoclinic HfO₂(-111), with 2.3 terminal OH and 2.3 bridging OH per nm²", "note": "4f7/2 of Hf in HfCp(NMe2)3, bonded to 3 N and 5 C; counted from free HfCp(NMe2)3's Hf bonded to 3 N and 5 C; its own record has a doubt; its sort is unchecked against measurements", "r²SCAN": 0.78, "HSE06": 0.8, "PBEsol": 0.73}], "agreement": {"margin": 0.1, "all methods": {"on_each_member's_sign": {"agree": 5, "disagree": 0}, "on_each_pair's_order": {"agree": 7, "disagree": 0, "too_close_to_tell": 3}}, "HSE06 against r²SCAN": {"on_each_member's_sign": {"agree": 5, "disagree": 0}, "on_each_pair's_order": {"agree": 7, "disagree": 0, "too_close_to_tell": 3}, "mean_difference": 0.018, "mean_absolute_difference_as_percent_of_the_mean_size": 3.6, "mean_absolute_difference_in_changes_between_members_as_percent_of_their_mean_size": 3.9}, "PBEsol against r²SCAN": {"on_each_member's_sign": {"agree": 5, "disagree": 0}, "on_each_pair's_order": {"agree": 7, "disagree": 0, "too_close_to_tell": 3}, "mean_difference": -0.014, "mean_absolute_difference_as_percent_of_the_mean_size": 5.7, "mean_absolute_difference_in_changes_between_members_as_percent_of_their_mean_size": 5.3}}}, {"quantity": "N 1s binding energy from the clean face's vacuum level, in eV", "methods_and_checks": ["Plane-wave PAW DFT in VASP 6.6.1, as the difference of total energies with and without a core hole, corrected on a surface for the hole's periodic images. Each functional takes the same structure, which r²SCAN+rVV10 in our DFT code relaxed, mostly from a learned potential's proposal. Each element's binding energies are tied to one measured line, so the functionals' agreement on their size shows little, and it's their changes between members that test them. The runs have a frozen core, and on our test molecules r²SCAN's 2p shifts of Al, Si, P and S were on average 6 to 7% larger than all-electron PySCF's, by up to 0.6 eV, and some metals' were off by as large a share or more. A small shift whose initial- and final-state parts nearly cancel can be off by a larger one. A member with unlike atoms of an element gives the sort that its note names. Unless the quantity names an element, that atom can be of another element from one member to the next, as the one that binds comes first. Outside metals each face has its own zero, its vacuum level, so a change of binding energy between faces includes that of their potentials, and spectra wouldn't show it as it stands. Members can differ in their site and coverage, and their own records have the known errors."], "members": [{"member": "α-cristobalite SiO₂(101) with 4.9 single silanols per nm²", "note": "1s of N in HfCp(NMe2)3 (which has no bond to the surface), bonded to 2 C and Hf; its sort is unchecked against measurements", "r²SCAN": 403.62, "HSE06": 403.66, "PBEsol": 403.79}, {"member": "hydroxylated anatase TiO₂(001), with 4.7 terminal OH per nm²", "note": "1s of N in HfCp(NMe2)3, bonded to 2 C and Hf, and to Ti of the surface; its sort is unchecked against measurements", "r²SCAN": 403.8, "HSE06": 403.93, "PBEsol": 403.9}, {"member": "hydroxylated wurtzite ZnO(0001), with 5.6 bridging OH per nm²", "note": "1s of N in HfCp(NMe2)3, bonded to 2 C and Hf, and to Zn of the surface; its own record has a doubt; its sort is unchecked against measurements", "r²SCAN": 400.96, "HSE06": 400.96, "PBEsol": 401.24}, {"member": "hydroxylated monoclinic ZrO₂(-111), with 4.5 bridging OH per nm²", "note": "1s of N in HfCp(NMe2)3, bonded to 2 C and Hf, and to Zr of the surface; its own record has a doubt; its sort is unchecked against measurements", "r²SCAN": 402.51, "HSE06": 402.59, "PBEsol": 402.69}, {"member": "hydroxylated monoclinic HfO₂(-111), with 2.3 terminal OH and 2.3 bridging OH per nm²", "note": "1s of N in HfCp(NMe2)3, bonded to 2 C and Hf, and to Hf of the surface; its own record has a doubt; its sort is unchecked against measurements", "r²SCAN": 403.55, "HSE06": 403.62, "PBEsol": 403.66}], "agreement": {"margin": 0.1, "all methods": {"on_each_member's_sign": {"agree": 5, "disagree": 0}, "on_each_pair's_order": {"agree": 9, "disagree": 0, "too_close_to_tell": 1}}, "HSE06 against r²SCAN": {"on_each_member's_sign": {"agree": 5, "disagree": 0}, "on_each_pair's_order": {"agree": 9, "disagree": 0, "too_close_to_tell": 1}, "mean_difference": 0.064, "mean_absolute_difference_as_percent_of_the_mean_size": 0.0, "mean_absolute_difference_in_changes_between_members_as_percent_of_their_mean_size": 4.4}, "PBEsol against r²SCAN": {"on_each_member's_sign": {"agree": 5, "disagree": 0}, "on_each_pair's_order": {"agree": 9, "disagree": 0, "too_close_to_tell": 1}, "mean_difference": 0.168, "mean_absolute_difference_as_percent_of_the_mean_size": 0.0, "mean_absolute_difference_in_changes_between_members_as_percent_of_their_mean_size": 6.3}}}, {"quantity": "shift from free HfCp(NMe2)3's N bonded to 2 C and Hf, in eV", "methods_and_checks": ["Plane-wave PAW DFT in VASP 6.6.1, as the difference of total energies with and without a core hole, corrected on a surface for the hole's periodic images. Each functional takes the same structure, which r²SCAN+rVV10 in our DFT code relaxed, mostly from a learned potential's proposal. Each element's binding energies are tied to one measured line, so the functionals' agreement on their size shows little, and it's their changes between members that test them. The runs have a frozen core, and on our test molecules r²SCAN's 2p shifts of Al, Si, P and S were on average 6 to 7% larger than all-electron PySCF's, by up to 0.6 eV, and some metals' were off by as large a share or more. A small shift whose initial- and final-state parts nearly cancel can be off by a larger one. A member with unlike atoms of an element gives the sort that its note names. Unless the quantity names an element, that atom can be of another element from one member to the next, as the one that binds comes first. Outside metals each face has its own zero, its vacuum level, so a change of binding energy between faces includes that of their potentials, and spectra wouldn't show it as it stands. Members can differ in their site and coverage, and their own records have the known errors."], "members": [{"member": "α-cristobalite SiO₂(101) with 4.9 single silanols per nm²", "note": "1s of N in HfCp(NMe2)3 (which has no bond to the surface), bonded to 2 C and Hf; counted from free HfCp(NMe2)3's N bonded to 2 C and Hf (the mean of 3 such atoms, at 402.88 eV in r²SCAN, which lie from 402.71 to 402.98); its sort is unchecked against measurements", "r²SCAN": 0.74, "HSE06": 0.78, "PBEsol": 0.71}, {"member": "hydroxylated anatase TiO₂(001), with 4.7 terminal OH per nm²", "note": "1s of N in HfCp(NMe2)3, bonded to 2 C and Hf, and to Ti of the surface; counted from free HfCp(NMe2)3's N bonded to 2 C and Hf (the mean of 3 such atoms, at 402.88 eV in r²SCAN, which lie from 402.71 to 402.98); its sort is unchecked against measurements", "r²SCAN": 0.93, "HSE06": 1.06, "PBEsol": 0.82}, {"member": "hydroxylated wurtzite ZnO(0001), with 5.6 bridging OH per nm²", "note": "1s of N in HfCp(NMe2)3, bonded to 2 C and Hf, and to Zn of the surface; counted from free HfCp(NMe2)3's N bonded to 2 C and Hf (the mean of 3 such atoms, at 402.88 eV in r²SCAN, which lie from 402.71 to 402.98); its own record has a doubt; its sort is unchecked against measurements", "r²SCAN": -1.92, "HSE06": -1.91, "PBEsol": -1.84}, {"member": "hydroxylated monoclinic ZrO₂(-111), with 4.5 bridging OH per nm²", "note": "1s of N in HfCp(NMe2)3, bonded to 2 C and Hf, and to Zr of the surface; counted from free HfCp(NMe2)3's N bonded to 2 C and Hf (the mean of 3 such atoms, at 402.88 eV in r²SCAN, which lie from 402.71 to 402.98); its own record has a doubt; its sort is unchecked against measurements", "r²SCAN": -0.37, "HSE06": -0.28, "PBEsol": -0.39}, {"member": "hydroxylated monoclinic HfO₂(-111), with 2.3 terminal OH and 2.3 bridging OH per nm²", "note": "1s of N in HfCp(NMe2)3, bonded to 2 C and Hf, and to Hf of the surface; counted from free HfCp(NMe2)3's N bonded to 2 C and Hf (the mean of 3 such atoms, at 402.88 eV in r²SCAN, which lie from 402.71 to 402.98); its own record has a doubt; its sort is unchecked against measurements", "r²SCAN": 0.67, "HSE06": 0.75, "PBEsol": 0.59}], "agreement": {"margin": 0.1, "all methods": {"on_each_member's_sign": {"agree": 5, "disagree": 0}, "on_each_pair's_order": {"agree": 9, "disagree": 0, "too_close_to_tell": 1}}, "HSE06 against r²SCAN": {"on_each_member's_sign": {"agree": 5, "disagree": 0}, "on_each_pair's_order": {"agree": 9, "disagree": 0, "too_close_to_tell": 1}, "mean_difference": 0.07, "mean_absolute_difference_as_percent_of_the_mean_size": 7.6, "mean_absolute_difference_in_changes_between_members_as_percent_of_their_mean_size": 4.3}, "PBEsol against r²SCAN": {"on_each_member's_sign": {"agree": 5, "disagree": 0}, "on_each_pair's_order": {"agree": 9, "disagree": 0, "too_close_to_tell": 1}, "mean_difference": -0.032, "mean_absolute_difference_as_percent_of_the_mean_size": 6.9, "mean_absolute_difference_in_changes_between_members_as_percent_of_their_mean_size": 6.5}}}, {"quantity": "C 1s binding energy from the clean face's vacuum level, in eV", "methods_and_checks": ["Plane-wave PAW DFT in VASP 6.6.1, as the difference of total energies with and without a core hole, corrected on a surface for the hole's periodic images. Each functional takes the same structure, which r²SCAN+rVV10 in our DFT code relaxed, mostly from a learned potential's proposal. Each element's binding energies are tied to one measured line, so the functionals' agreement on their size shows little, and it's their changes between members that test them. The runs have a frozen core, and on our test molecules r²SCAN's 2p shifts of Al, Si, P and S were on average 6 to 7% larger than all-electron PySCF's, by up to 0.6 eV, and some metals' were off by as large a share or more. A small shift whose initial- and final-state parts nearly cancel can be off by a larger one. A member with unlike atoms of an element gives the sort that its note names. Unless the quantity names an element, that atom can be of another element from one member to the next, as the one that binds comes first. Outside metals each face has its own zero, its vacuum level, so a change of binding energy between faces includes that of their potentials, and spectra wouldn't show it as it stands. Members can differ in their site and coverage, and their own records have the known errors."], "members": [{"member": "α-cristobalite SiO₂(101) with 4.9 single silanols per nm²", "note": "1s of C in HfCp(NMe2)3 (which has no bond to the surface), bonded to H, 2 C and Hf; its sort is unchecked against measurements", "r²SCAN": 290.3, "HSE06": 290.4, "PBEsol": 290.33}, {"member": "hydroxylated anatase TiO₂(001), with 4.7 terminal OH per nm²", "note": "1s of C in HfCp(NMe2)3, bonded to 3 H and N; the mean of 2 at 290.28 and 4 at 291.24 in r²SCAN; its sort is unchecked against measurements", "r²SCAN": 290.92, "HSE06": 290.96, "PBEsol": 290.86}, {"member": "hydroxylated wurtzite ZnO(0001), with 5.6 bridging OH per nm²", "note": "1s of C in HfCp(NMe2)3, bonded to 3 H and N; the mean of 4 at 287.86 and 2 at 288.19 in r²SCAN; its own record has a doubt; its sort is unchecked against measurements", "r²SCAN": 287.97, "HSE06": 287.93, "PBEsol": 288.08}, {"member": "hydroxylated monoclinic ZrO₂(-111), with 4.5 bridging OH per nm²", "note": "1s of C in HfCp(NMe2)3, bonded to 3 H and N; its own record has a doubt; its sort is unchecked against measurements", "r²SCAN": 289.63, "HSE06": 289.65, "PBEsol": 289.59}, {"member": "hydroxylated monoclinic HfO₂(-111), with 2.3 terminal OH and 2.3 bridging OH per nm²", "note": "1s of C in HfCp(NMe2)3, bonded to 3 H and N; its own record has a doubt; its sort is unchecked against measurements", "r²SCAN": 290.53, "HSE06": 290.57, "PBEsol": 290.44}]}, {"quantity": "shift from free HfCp(NMe2)3's C bonded to H, 2 C and Hf, in eV", "methods_and_checks": ["Plane-wave PAW DFT in VASP 6.6.1, as the difference of total energies with and without a core hole, corrected on a surface for the hole's periodic images. Each functional takes the same structure, which r²SCAN+rVV10 in our DFT code relaxed, mostly from a learned potential's proposal. Each element's binding energies are tied to one measured line, so the functionals' agreement on their size shows little, and it's their changes between members that test them. The runs have a frozen core, and on our test molecules r²SCAN's 2p shifts of Al, Si, P and S were on average 6 to 7% larger than all-electron PySCF's, by up to 0.6 eV, and some metals' were off by as large a share or more. A small shift whose initial- and final-state parts nearly cancel can be off by a larger one. A member with unlike atoms of an element gives the sort that its note names. Unless the quantity names an element, that atom can be of another element from one member to the next, as the one that binds comes first. Outside metals each face has its own zero, its vacuum level, so a change of binding energy between faces includes that of their potentials, and spectra wouldn't show it as it stands. Members can differ in their site and coverage, and their own records have the known errors."], "members": [{"member": "α-cristobalite SiO₂(101) with 4.9 single silanols per nm²", "note": "1s of C in HfCp(NMe2)3 (which has no bond to the surface), bonded to H, 2 C and Hf; counted from free HfCp(NMe2)3's C bonded to H, 2 C and Hf; its sort is unchecked against measurements", "r²SCAN": 0.37, "HSE06": 0.37}, {"member": "hydroxylated anatase TiO₂(001), with 4.7 terminal OH per nm²", "note": "1s of C in HfCp(NMe2)3, bonded to H, 2 C and Hf; counted from free HfCp(NMe2)3's C bonded to H, 2 C and Hf; its sort is unchecked against measurements", "r²SCAN": 0.28, "HSE06": 0.31, "PBEsol": 0.24}, {"member": "hydroxylated wurtzite ZnO(0001), with 5.6 bridging OH per nm²", "note": "1s of C in HfCp(NMe2)3, bonded to H, 2 C and Hf; counted from free HfCp(NMe2)3's C bonded to H, 2 C and Hf; its own record has a doubt; its sort is unchecked against measurements", "r²SCAN": -3.64, "HSE06": -3.75, "PBEsol": -3.48}, {"member": "hydroxylated monoclinic ZrO₂(-111), with 4.5 bridging OH per nm²", "note": "1s of C in HfCp(NMe2)3, bonded to H, 2 C and Hf; counted from free HfCp(NMe2)3's C bonded to H, 2 C and Hf; its own record has a doubt; its sort is unchecked against measurements", "r²SCAN": -1.63, "HSE06": -1.7, "PBEsol": -1.56}, {"member": "hydroxylated monoclinic HfO₂(-111), with 2.3 terminal OH and 2.3 bridging OH per nm²", "note": "1s of C in HfCp(NMe2)3, bonded to H, 2 C and Hf; counted from free HfCp(NMe2)3's C bonded to H, 2 C and Hf; its own record has a doubt; its sort is unchecked against measurements", "PBEsol": 0.01}]}, {"quantity": "shift from free HfCp(NMe2)3's C bonded to 3 H and N, in eV", "methods_and_checks": ["Plane-wave PAW DFT in VASP 6.6.1, as the difference of total energies with and without a core hole, corrected on a surface for the hole's periodic images. Each functional takes the same structure, which r²SCAN+rVV10 in our DFT code relaxed, mostly from a learned potential's proposal. Each element's binding energies are tied to one measured line, so the functionals' agreement on their size shows little, and it's their changes between members that test them. The runs have a frozen core, and on our test molecules r²SCAN's 2p shifts of Al, Si, P and S were on average 6 to 7% larger than all-electron PySCF's, by up to 0.6 eV, and some metals' were off by as large a share or more. A small shift whose initial- and final-state parts nearly cancel can be off by a larger one. A member with unlike atoms of an element gives the sort that its note names. Unless the quantity names an element, that atom can be of another element from one member to the next, as the one that binds comes first. Outside metals each face has its own zero, its vacuum level, so a change of binding energy between faces includes that of their potentials, and spectra wouldn't show it as it stands. Members can differ in their site and coverage, and their own records have the known errors."], "members": [{"member": "α-cristobalite SiO₂(101) with 4.9 single silanols per nm²", "note": "1s of C in HfCp(NMe2)3 (which has no bond to the surface), bonded to 3 H and N; counted from free HfCp(NMe2)3's C bonded to 3 H and N; its sort is unchecked against measurements", "r²SCAN": 0.61, "HSE06": 0.59, "PBEsol": 0.61}, {"member": "hydroxylated anatase TiO₂(001), with 4.7 terminal OH per nm²", "note": "1s of C in HfCp(NMe2)3, bonded to 3 H and N; the mean of 2 at -0.47 and 4 at 0.49 in r²SCAN; counted from free HfCp(NMe2)3's C bonded to 3 H and N; its sort is unchecked against measurements", "r²SCAN": 0.17, "HSE06": 0.2, "PBEsol": 0.13}, {"member": "hydroxylated wurtzite ZnO(0001), with 5.6 bridging OH per nm²", "note": "1s of C in HfCp(NMe2)3, bonded to 3 H and N; the mean of 4 at -2.89 and 2 at -2.56 in r²SCAN; counted from free HfCp(NMe2)3's C bonded to 3 H and N; its own record has a doubt; its sort is unchecked against measurements", "r²SCAN": -2.78, "HSE06": -2.84, "PBEsol": -2.65}, {"member": "hydroxylated monoclinic ZrO₂(-111), with 4.5 bridging OH per nm²", "note": "1s of C in HfCp(NMe2)3, bonded to 3 H and N; counted from free HfCp(NMe2)3's C bonded to 3 H and N; its own record has a doubt; its sort is unchecked against measurements", "r²SCAN": -1.12, "HSE06": -1.11, "PBEsol": -1.14}, {"member": "hydroxylated monoclinic HfO₂(-111), with 2.3 terminal OH and 2.3 bridging OH per nm²", "note": "1s of C in HfCp(NMe2)3, bonded to 3 H and N; counted from free HfCp(NMe2)3's C bonded to 3 H and N; its own record has a doubt; its sort is unchecked against measurements", "r²SCAN": -0.23, "HSE06": -0.2, "PBEsol": -0.29}], "agreement": {"margin": 0.1, "all methods": {"on_each_member's_sign": {"agree": 5, "disagree": 0}, "on_each_pair's_order": {"agree": 10, "disagree": 0}}, "HSE06 against r²SCAN": {"on_each_member's_sign": {"agree": 5, "disagree": 0}, "on_each_pair's_order": {"agree": 10, "disagree": 0}, "mean_difference": -0.002, "mean_absolute_difference_as_percent_of_the_mean_size": 3.1, "mean_absolute_difference_in_changes_between_members_as_percent_of_their_mean_size": 2.9}, "PBEsol against r²SCAN": {"on_each_member's_sign": {"agree": 5, "disagree": 0}, "on_each_pair's_order": {"agree": 10, "disagree": 0}, "mean_difference": 0.002, "mean_absolute_difference_as_percent_of_the_mean_size": 5.1, "mean_absolute_difference_in_changes_between_members_as_percent_of_their_mean_size": 5.2}}}, {"quantity": "shift from the substrate's own line, of a surface atom that the species has changed, in eV", "methods_and_checks": ["Plane-wave PAW DFT in VASP 6.6.1, as the difference of total energies with and without a core hole, corrected on a surface for the hole's periodic images. Each functional takes the same structure, which r²SCAN+rVV10 in our DFT code relaxed, mostly from a learned potential's proposal. Each element's binding energies are tied to one measured line, so the functionals' agreement on their size shows little, and it's their changes between members that test them. The runs have a frozen core, and on our test molecules r²SCAN's 2p shifts of Al, Si, P and S were on average 6 to 7% larger than all-electron PySCF's, by up to 0.6 eV, and some metals' were off by as large a share or more. A small shift whose initial- and final-state parts nearly cancel can be off by a larger one. A member with unlike atoms of an element gives the sort that its note names. Unless the quantity names an element, that atom can be of another element from one member to the next, as the one that binds comes first. Outside metals each face has its own zero, its vacuum level, so a change of binding energy between faces includes that of their potentials, and spectra wouldn't show it as it stands. Members can differ in their site and coverage, and their own records have the known errors."], "members": [{"member": "hydroxylated anatase TiO₂(001), with 4.7 terminal OH per nm²", "note": "2p3/2 of surface Ti bonded to 5 O, and to N of the species; its own record has a doubt; its sort is unchecked against measurements. Its energy was slow to settle, probably as electrons drifted into a level that the hole pulls down, so every functional's value may include some or all of that transfer.", "HSE06": -0.29, "PBEsol": -0.22}, {"member": "hydroxylated wurtzite ZnO(0001), with 5.6 bridging OH per nm²", "note": "2p3/2 of surface Zn bonded to 3 O, and to N of the species; its own record has a doubt; its sort is unchecked against measurements. Its energy was slow to settle, probably as electrons drifted into a level that the hole pulls down, so every functional's value may include some or all of that transfer. Its polar slab has a field that, by a PBEsol test of one ending, lowers the top's lines against the substrate's own by roughly 0.2 eV, which can be most of a shift.", "HSE06": 0.11, "PBEsol": 0.03}, {"member": "hydroxylated monoclinic ZrO₂(-111), with 4.5 bridging OH per nm²", "note": "3d5/2 of surface Zr bonded to 6 O, and to N of the species; its own record has a doubt; its sort is unchecked against measurements. Its energy was slow to settle, probably as electrons drifted into a level that the hole pulls down, so every functional's value may include some or all of that transfer.", "HSE06": 0.0}, {"member": "hydroxylated monoclinic HfO₂(-111), with 2.3 terminal OH and 2.3 bridging OH per nm²", "note": "4f7/2 of surface Hf bonded to 6 O, and to N of the species; its own record has a doubt; its sort is unchecked against measurements", "r²SCAN": 0.13, "HSE06": 0.15, "PBEsol": 0.1}]}]}